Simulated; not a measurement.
{"formula": "TlPb2TaO6", "space_group": "C2/m", "property": "band gap", "method": {"name": "HSE06, without phonons or spin–orbit coupling, but for the values that name the coupling", "program": "dft", "known_error": "In our tests on 25 oxides of early transition metals to which it gave 2 to 4 eV, HSE06 missed the measured gap, mostly an edge of absorption, by 0.4 eV on average, and was usually too wide."}, "notes": ["The change that spin–orbit coupling makes to the gap is from HSE06 made self-consistent with it.", "Coordinates of k are in the reciprocal axes of the conventional cell."], "values": {"band_gap_eV": 2.5, "gap_type": "indirect", "valence_top_at": "zone-boundary point k = (0.5, 0.5, 0)", "conduction_bottom_at": "zone-boundary point k = (1, 0, 0)", "least_direct_gap_eV": 2.7, "least_direct_gap_at": "zone-boundary point k = (1, 0, 0)", "band_gap_with_spin_orbit_eV": 2.43, "least_direct_gap_with_spin_orbit_eV": 2.64}, "structure": {"cell": {"a": 9.976, "b": 5.839, "c": 6.003, "beta": 125.26}, "sites": [["Tl", "2a", 0, 0, 0], ["Pb", "4i", 0.2461, 0, 0.7202], ["Ta", "2d", 0, 0.5, 0.5], ["O", "4i", 0.2677, 0, 0.1848], ["O", "8j", 0.0552, 0.2596, 0.3269]], "relaxed_in": "r²SCAN", "starting_structure": "a calculated one, made by putting other elements into a structure from the Materials Project or the Crystallography Open Database and relaxing it with the learned potential PET-OMat"}, "ground_state": {"method": "r²SCAN", "program": "dft", "energy_above_hull_meV_per_atom": 65, "band_gap_eV": 1.75, "band_gap_with_spin_orbit_eV": 1.7, "magnetic_order": "none"}, "run_times": {"this_property": ["HSE06 single point with band energies, 2 runs (10 atoms): 10 s (3×3×3 k-mesh, bands at 2 k-points) and 32 s (4×4×4 k-mesh, bands at 1 k-point) on 16 vCPUs (AMD EPYC).", "HSE06+SOC single point with band energies (10 atoms, 3×3×3 k-mesh, bands at 2 k-points): 61 s on 16 vCPUs (AMD EPYC).", "Together these used 27 vCPU-minutes."]}}